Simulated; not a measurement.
{"subject": "A step of wet etching: the Si–Si bond of Si(SiH₃)F₂–SiH₃, attacked in water by HF, with 4 further water molecules", "context": "The cluster is a free molecule that stands for one site of silicon, with no lattice to hold it. The etchant is met in dilute HF. Clusters and etchants are crossed systematically, so this needn't be a workable etch, and one step's rate isn't a film's etch rate.", "cluster_smiles": "F[Si:1](F)([SiH3])[SiH3:2]", "etchant_smiles": "[FH:3]", "numbered_atoms": "1 is the centre, 2 leaves it, and 3 or an atom like it attacks. Protons on N, O, S and halogens are free to move, so the names are of the starting forms.", "total_charge": 0, "method": {"search": "A learned potential (OrbMol-v2), with a correction for the solvent that we fitted to DFT, searched at random for the complexes, intermediates and saddles, with protons passing directly or by way of the other molecules. It kept only paths on which the named etchant breaks the named bond, though a water may bind the centre too, and which leave the cluster's other bonds whole. So an attack by another of the molecules, on another bond or on a capping group may be faster. Most of that search ran on a quicker network that we taught to copy the potential, which then refined the lowest. All structures are closed shells, so no path by way of radicals, or of the solid's own electrons and holes, was searched.", "structures_and_vibrations": "B3LYP-D4 in PySCF, in a C-PCM continuum of water with SMD's radii (but at least 2 Å for metals), then converged the lowest candidates, followed each saddle downhill to both its ends by relaxations in short steps, and gave the vibrations, by differences of its forces. Its basis is def2-SVP on H to F, and def2-TZVP on heavier atoms without the main groups' f functions, with diffuse functions on N, chalcogens and halogens. Every structure, vibration and energy here is from DFT or beyond. ", "energies": "Final energies are single points by PySCF, in the def2-TZVPD basis with density fitting, in SMD's continuum of water at 25 °C, with SMD18's radii for Br and I and at least 2 Å for each metal. Elements past Kr have def2's scalar-relativistic core potentials, and there is no other relativity, no spin–orbit coupling and no counterpoise correction. The second continuum is C-PCM, with 1.2 times the van der Waals radii (1.32 Å for H, and at least 2.4 Å for metals) and no surface tensions. The values in a vacuum are on the same structures. There most ions with two or more negative charges don't bind their last electrons, which only the basis holds in. CCSD(T) is a composite estimate of its basis limit in a vacuum, with ωB97M-V's solvation energy added: Hartree–Fock in quadruple zeta, MP2's correlation extrapolated from triple and quadruple zeta (both by PySCF), and Psi4's DLPNO-CCSD(T) less its local MP2 in triple zeta, with its normal cut-offs, but for a tight one on pairs and looser ones on triples. The bases are jun-cc-pV(n+d)Z for H, B to F and Al to Cl, cc-pwCVnZ for the d block, and aug-cc-pwCVnZ less its highest diffuse shell for the heavier p block, with core potentials from Cu on. The d block's outer cores and the heavier p block's d shells are correlated, and other cores are frozen. On 14 small reactions of ours, the local approximation was 0.014 eV (0.6% of their mean size) from canonical CCSD(T) on average, and at most 0.04 eV (3%), and bound every complex a little too weakly.", "charges_and_bond_orders": "Charges, Wiberg's bond orders (both in intrinsic atomic orbitals) and frontier levels are ωB97M-V's in SMD. Atoms are numbered by their lines in that point's own structure, and angles are in degrees.", "free_energies": "A free energy adds to each method's energy the zero-point and thermal terms of a rigid rotor and harmonic oscillator, with Grimme's free-rotor entropy for soft modes, at 1 mol/L. Each state is the lowest arrangement that was found for it, with no symmetry number or entropy of conformers, so values are for one bond. Changes of conformer and of hydrogen bonds, the moves of protons away from an intermediate's centre or within the reactants' and products' complexes, and a metal's uptake of water are all taken to be fast.", "barriers_and_rates": "The barrier is the largest rise in free energy along the path, from the separate reactants, their complex, or any intermediate that is reached before that rise's top. B3LYP-D4, with estimated thermal terms, judges which minima off the path are so reached. But where such a minimum seemed deep enough to raise the barrier, and its way in lay within about 30 kJ/mol of that top, ωB97M-V at 25 °C settles it for all methods. Every method's barrier is along the path that is lowest by ωB97M-V, which needn't be its own lowest. Rates are Eyring's, with no tunnelling or recrossing. The continuum is that of pure water at 25 °C at every temperature, which is a rough stand-in for a hot or concentrated bath, and its own entropy is counted in the energy. Bringing molecules together costs a gas's entropy here, so a barrier from the separate reactants probably grows too fast with temperature, by roughly 15 kJ/mol in 100 K, and these rates give no reliable activation energy."}, "known_errors": "These calculations missed their check against measurements, in every method. On 31 measured rates of molecules in water, ωB97M-V's barriers are 13 kJ/mol (17%) off on average, which is over a hundredfold in rate. It orders 49 of 53 clearly different pairs of molecules' rates rightly, but its differences are about as far off as the measured ones are large. Against 19 etch rates of Si, Ge and their compounds, each taken as one site's barrier, it's 27 kJ/mol (30%) off, and orders only 16 of 21 clear pairs rightly, so it doesn't predict selectivities. Its 22 activation energies are 30 kJ/mol (51%) too low on average. No molecule tested an oxidation, fluoride's attack on Si, or any bond of Si or Ge but Si–O, and nothing tested HfO₂, ZrO₂, a low-k film or any III–V compound but AlN. For Si–Si and Si–H bonds, ωB97M-V's barriers are 4 kJ/mol (5%) off on average against five etch rates of silicon, in baths with no oxidant. In our own tests, three new searches in place of the one, with an earlier and less thorough way of following them up, moved 102 barriers by 4 kJ/mol (6%) on average, 13 of them by over 10, and by at most 26. Converging and vibrating the structures again in a triple-zeta basis on every atom moved 21 smaller cases' barriers by 1.2 kJ/mol (1.4%) on average, and by at most 4. The forces leave out the grid's response. Adding it, on a finer grid, moved 34 structures' free energies by 0.3 kJ/mol on average (0.4% of a typical barrier), and by at most 3.", "separate_reactants": {"about": "The zero of every level is the cluster alone at 1 mol/L, and the etchant together with its waters at 1 mol/L, each in the continuum.", "cluster": {"centre": "Si2", "centre's_charge": 1.17, "centre's_neighbours": [{"atoms": "Si2–Si5", "group": "SiH₃, which leaves", "length_ang": 2.356, "bond_order": 0.94, "charge": 0.35}, {"atoms": "Si2–F1", "group": "F", "length_ang": 1.63, "bond_order": 0.62, "charge": -0.58, "hydrogen_bonds_accepted": 0, "angle_from_the_leaving_atom": 108}, {"atoms": "Si2–F3", "group": "F", "length_ang": 1.63, "bond_order": 0.62, "charge": -0.58, "hydrogen_bonds_accepted": 0, "angle_from_the_leaving_atom": 108}, {"atoms": "Si2–Si4", "group": "SiH₃", "length_ang": 2.356, "bond_order": 0.94, "charge": 0.35, "angle_from_the_leaving_atom": 120}], "highest_filled_eV": -9.652, "lowest_empty_eV": 0.825}, "etchant_with_its_waters": {"molecules": "HF + 4 H₂O", "highest_filled_eV": -11.544, "imaginary_modes_counted_as_real_per_cm": ["13i"]}}, "mechanism": "associative: the centre takes a new group, and the bond breaks afterwards", "lowest_path_found": [{"point": "the reactants' complex", "molecules": "Si₃H₆F₂ + HF + 4 H₂O", "free_energy_at_25_C_kJ_per_mol": {"ωB97M-V": 22.9, "PBE0-D3(BJ)": 28.3, "r²SCAN-D4": 22.4, "LC-ωPBE-D3(BJ)": 27.2, "CCSD(T)": 29.5, "ωB97M-V in C-PCM": 30.0}, "energy_without_thermal_terms_by_ωB97M-V_kJ_per_mol": -32.1, "centre": "Si2", "centre's_charge": 1.15, "centre's_neighbours": [{"atoms": "Si2–Si5", "group": "SiH₃, which leaves", "length_ang": 2.352, "bond_order": 0.94, "charge": 0.37}, {"atoms": "Si2–F1", "group": "F", "length_ang": 1.642, "bond_order": 0.59, "charge": -0.6, "hydrogen_bonds_accepted": 0, "angle_from_the_leaving_atom": 106}, {"atoms": "Si2–F3", "group": "F", "length_ang": 1.639, "bond_order": 0.61, "charge": -0.58, "hydrogen_bonds_accepted": 1, "angle_from_the_leaving_atom": 109}, {"atoms": "Si2–Si4", "group": "SiH₃", "length_ang": 2.352, "bond_order": 0.94, "charge": 0.36, "angle_from_the_leaving_atom": 122}]}, {"point": "saddle 1", "what": "Between the two ends of its descents, Si2–F6 forms and H17 moves from F6 to O7.", "unstable_mode_per_cm": "105i", "that_mode_mostly_changes": ["Si2–F6", "F6–H17", "O7–H17"], "free_energy_at_25_C_kJ_per_mol": {"ωB97M-V": 24.6, "PBE0-D3(BJ)": 29.9, "r²SCAN-D4": 22.8, "LC-ωPBE-D3(BJ)": 28.5, "CCSD(T)": 34.3, "ωB97M-V in C-PCM": 33.5}, "energy_without_thermal_terms_by_ωB97M-V_kJ_per_mol": -31.6, "centre": "Si2", "centre's_charge": 1.15, "centre's_neighbours": [{"atoms": "Si2–Si5", "group": "SiH₃, which leaves", "length_ang": 2.347, "bond_order": 0.94, "charge": 0.37}, {"atoms": "Si2–F1", "group": "F", "length_ang": 1.651, "bond_order": 0.58, "charge": -0.61, "hydrogen_bonds_accepted": 0, "angle_from_the_leaving_atom": 105}, {"atoms": "Si2–F3", "group": "F", "length_ang": 1.641, "bond_order": 0.6, "charge": -0.58, "hydrogen_bonds_accepted": 1, "angle_from_the_leaving_atom": 110}, {"atoms": "Si2–Si4", "group": "SiH₃", "length_ang": 2.346, "bond_order": 0.94, "charge": 0.36, "angle_from_the_leaving_atom": 123}, {"atoms": "Si2–F6", "group": "F", "length_ang": 2.489, "bond_order": 0.11, "charge": -0.62, "hydrogen_bonds_accepted": 1, "angle_from_the_leaving_atom": 74}], "other_changing_bonds": [{"atoms": "F6–H17", "length_ang": 1.173, "bond_order": 0.38}, {"atoms": "O7–H17", "length_ang": 1.175, "bond_order": 0.45}]}, {"point": "intermediate 1", "what": "an adduct", "molecules": "Si₃H₆F₃⁻ + H₃O⁺ + 3 H₂O", "free_energy_at_25_C_kJ_per_mol": {"ωB97M-V": 12.3, "PBE0-D3(BJ)": 18.3, "r²SCAN-D4": 9.5, "LC-ωPBE-D3(BJ)": 17.3, "CCSD(T)": 25.0, "ωB97M-V in C-PCM": 29.6}, "energy_without_thermal_terms_by_ωB97M-V_kJ_per_mol": -52.2, "centre": "Si2", "centre's_charge": 1.2, "centre's_neighbours": [{"atoms": "Si2–Si5", "group": "SiH₃, which leaves", "length_ang": 2.352, "bond_order": 0.93, "charge": 0.32}, {"atoms": "Si2–F1", "group": "F", "length_ang": 1.669, "bond_order": 0.56, "charge": -0.58, "hydrogen_bonds_accepted": 1, "angle_from_the_leaving_atom": 116}, {"atoms": "Si2–F3", "group": "F", "length_ang": 1.718, "bond_order": 0.49, "charge": -0.65, "hydrogen_bonds_accepted": 0, "angle_from_the_leaving_atom": 95}, {"atoms": "Si2–Si4", "group": "SiH₃", "length_ang": 2.354, "bond_order": 0.92, "charge": 0.32, "angle_from_the_leaving_atom": 126}, {"atoms": "Si2–F6", "group": "F", "length_ang": 1.856, "bond_order": 0.37, "charge": -0.62, "hydrogen_bonds_accepted": 2, "angle_from_the_leaving_atom": 86}], "imaginary_modes_counted_as_real_per_cm": ["6i"]}, {"point": "saddle 2", "what": "Between the two ends of its descents, Si2–Si5 breaks, H17 moves from O9 to Si5 and H21 moves from O8 to O9.", "unstable_mode_per_cm": "613i", "that_mode_mostly_changes": ["O8–H21", "O9–H21"], "free_energy_at_25_C_kJ_per_mol": {"ωB97M-V": 64.0, "PBE0-D3(BJ)": 74.4, "r²SCAN-D4": 60.0, "LC-ωPBE-D3(BJ)": 83.0, "CCSD(T)": 77.4, "ωB97M-V in C-PCM": 73.7}, "energy_without_thermal_terms_by_ωB97M-V_kJ_per_mol": 23.1, "centre": "Si2", "centre's_charge": 1.65, "centre's_neighbours": [{"atoms": "Si2–Si5", "group": "SiH₃, which leaves", "length_ang": 3.736, "bond_order": 0.04, "charge": -0.21}, {"atoms": "Si2–F1", "group": "F", "length_ang": 1.611, "bond_order": 0.64, "charge": -0.58, "hydrogen_bonds_accepted": 0, "angle_from_the_leaving_atom": 168}, {"atoms": "Si2–F3", "group": "F", "length_ang": 1.61, "bond_order": 0.63, "charge": -0.58, "hydrogen_bonds_accepted": 0, "angle_from_the_leaving_atom": 67}, {"atoms": "Si2–Si4", "group": "SiH₃", "length_ang": 2.329, "bond_order": 0.94, "charge": 0.35, "angle_from_the_leaving_atom": 77}, {"atoms": "Si2–F6", "group": "F", "length_ang": 1.602, "bond_order": 0.64, "charge": -0.57, "hydrogen_bonds_accepted": 0, "angle_from_the_leaving_atom": 76}], "other_changing_bonds": [{"atoms": "Si5–H17", "length_ang": 2.124, "bond_order": 0.29}, {"atoms": "O8–H21", "length_ang": 1.239, "bond_order": 0.39}, {"atoms": "O9–H17", "length_ang": 1.066, "bond_order": 0.6}, {"atoms": "O9–H21", "length_ang": 1.18, "bond_order": 0.45}]}, {"point": "the products' complex", "molecules": "Si₂H₄OF₃⁻ + SiH₄ + H₃O⁺ + 2 H₂O", "free_energy_at_25_C_kJ_per_mol": {"ωB97M-V": -104.9, "PBE0-D3(BJ)": -78.9, "r²SCAN-D4": -98.6, "LC-ωPBE-D3(BJ)": -91.7, "CCSD(T)": -91.6, "ωB97M-V in C-PCM": -91.3}, "energy_without_thermal_terms_by_ωB97M-V_kJ_per_mol": -166.0, "centre": "Si2", "centre's_charge": 1.65, "centre's_neighbours": [{"atoms": "Si2–Si5", "group": "SiH₄, which leaves", "length_ang": 4.201, "bond_order": 0, "charge": 0.57}, {"atoms": "Si2–F1", "group": "F", "length_ang": 1.747, "bond_order": 0.45, "charge": -0.63, "hydrogen_bonds_accepted": 1}, {"atoms": "Si2–F3", "group": "F", "length_ang": 1.717, "bond_order": 0.49, "charge": -0.66, "hydrogen_bonds_accepted": 0}, {"atoms": "Si2–Si4", "group": "SiH₃", "length_ang": 2.347, "bond_order": 0.89, "charge": 0.27}, {"atoms": "Si2–F6", "group": "F", "length_ang": 1.647, "bond_order": 0.59, "charge": -0.6, "hydrogen_bonds_accepted": 0}, {"atoms": "Si2–O9", "group": "OH", "length_ang": 1.692, "bond_order": 0.66, "charge": -0.84, "hydrogen_bonds_accepted": 1}]}], "barrier": {"at_25_C_kJ_per_mol": {"ωB97M-V": 64.0, "PBE0-D3(BJ)": 74.4, "r²SCAN-D4": 60.0, "LC-ωPBE-D3(BJ)": 83.0, "CCSD(T)": 77.4, "ωB97M-V in C-PCM": 73.7}, "range_over_the_methods_kJ_per_mol": 23.0, "that_range_as_percent_of_ωB97M-V's_barrier": 36, "by_ωB97M-V_it_runs": "from the separate reactants to saddle 2", "its_parts_by_ωB97M-V_kJ_per_mol": {"energy_in_a_vacuum": 106.6, "the_continuum": -83.5, "zero_point_energy": -8.9, "thermal_enthalpy": 3.3, "minus_T_times_entropy": 46.6}, "the_same_rise_by_the_structures'_B3LYP-D4_kJ_per_mol": 92.0}, "rates": [{"celsius": 25, "barrier_by_ωB97M-V_kJ_per_mol": 64.0, "log10_of_the_rate_per_second_with_1_mol_per_L_of_etchant": {"ωB97M-V": 1.6, "PBE0-D3(BJ)": -0.2, "r²SCAN-D4": 2.3, "LC-ωPBE-D3(BJ)": -1.8, "CCSD(T)": -0.8, "ωB97M-V in C-PCM": -0.1}, "log10_of_the_dilute_rate_constant_from_the_separate_reactants_by_ωB97M-V_L_per_mol_s": 1.6}, {"celsius": 80, "barrier_by_ωB97M-V_kJ_per_mol": 73.4, "log10_of_the_rate_per_second_with_1_mol_per_L_of_etchant": {"ωB97M-V": 2.0, "PBE0-D3(BJ)": 0.5, "r²SCAN-D4": 2.6, "LC-ωPBE-D3(BJ)": -0.8, "CCSD(T)": 0.0, "ωB97M-V in C-PCM": 0.6}}], "net_reaction": {"about": "That bond's reaction with the neutral reagent, between separate molecules in the continuum with no explicit water, each at 1 mol/L but for water, which is pure. Against eight measured equilibria, ωB97M-V's net reactions are 28 kJ/mol (109%) too favourable for the four in which HF replaces a borate's OH, and 6 (47%) off on average for the rest. Against the NBS tables (Wagman et al., J. Phys. Chem. Ref. Data 11, Suppl. 2, 1982), ωB97M-V in SMD hydrates a lone HF 14 kJ/mol (43%) too weakly, and a water 4 kJ/mol (16%) too strongly, which by itself makes the side with HF too high.", "smiles": "F + F[Si](F)([SiH3])[SiH3] >> F[Si](F)(F)[SiH3] + [SiH4]", "free_energy_at_25_C_kJ_per_mol": {"ωB97M-V": -158.3, "PBE0-D3(BJ)": -135.7, "r²SCAN-D4": -154.2, "LC-ωPBE-D3(BJ)": -142.3, "CCSD(T)": -155.2, "ωB97M-V in C-PCM": -159.9}, "energy_without_thermal_terms_by_ωB97M-V_kJ_per_mol": -152.3}, "other_saddles_or_held_points": {"about": "These are the structures' own B3LYP-D4 energies, with no thermal terms, above the reactants' complex. None is on the paths above.", "list": [{"between": ["the reactants' complex", "an adduct"], "is_a_saddle": true, "energy_kJ_per_mol": 53.1, "changing_bonds_ang": ["Si–F 2.21", "Si–O 2.08", "F–H 1.19", "O–H 1.16"]}, {"between": ["the products' complex", "an intermediate with the bond broken and a new group on the centre"], "is_a_saddle": true, "energy_kJ_per_mol": 69.7, "changing_bonds_ang": ["Si–H 2.10", "O–H 1.22", "O–H 1.20", "O–H 1.07"]}, {"between": ["intermediate 1", "an intermediate with the bond broken and a new group on the centre"], "is_a_saddle": false, "energy_kJ_per_mol": 70.8, "changing_bonds_ang": ["Si–Si 3.82"]}, {"between": ["the products' complex", "an adduct"], "is_a_saddle": true, "energy_kJ_per_mol": 94.5, "changing_bonds_ang": ["Si–Si 3.30", "Si–H 2.65"]}]}, "starts_in_the_search": 8053, "series": ["Si–SiH₃, with F or SiH₃ on the centre, in which what changes is the number of SiH₃ groups on the centre", "Si(SiH₃)–SiH₃, with H or F on the centre, in which what changes is the number of F groups on the centre", "Si(SiH₃)–SiH₃, with OH or F on the centre, in which what changes is the number of F groups on the centre", "MF₂ with two M′H₃ groups, one of which leaves, in which what changes is the elements M and M′", "Si(SiH₃)F₂–SiH₃ with each etchant"], "structures_ang": {"the separate cluster": ["F 0.910 0.989 1.767", "Si 0.670 0.075 0.439", "F 2.112 -0.649 0.212", "Si 0.292 1.518 -1.384", "Si -0.909 -1.588 0.980", "H 1.452 2.432 -1.536", "H -0.944 2.298 -1.127", "H 0.124 0.700 -2.611", "H -2.196 -0.929 1.316", "H -0.420 -2.374 2.141", "H -1.090 -2.474 -0.197"], "the reactants' complex": ["F 1.319 3.214 -1.511", "Si 0.455 1.818 -1.488", "F 1.668 0.722 -1.368", "Si -0.792 1.857 0.506", "Si -0.560 1.635 -3.602", "F -1.027 -0.388 -1.477", "O -0.234 -2.196 -0.172", "O 2.275 -1.485 0.441", "O -1.195 -1.923 2.377", "O 1.408 -1.062 3.015", "H -2.239 1.915 0.180", "H -0.436 3.068 1.295", "H -0.503 0.654 1.318", "H -2.035 1.656 -3.450", "H -0.154 2.786 -4.453", "H -0.136 0.377 -4.265", "H -0.671 -1.213 -0.882", "H -0.662 -2.150 0.719", "H 0.732 -2.002 0.009", "H 2.314 -0.639 -0.036", "H 2.060 -1.248 1.378", "H -1.547 -2.701 2.840", "H -1.881 -1.241 2.468", "H 1.371 -0.130 3.277", "H 0.470 -1.323 2.880"], "saddle 1": ["F 1.298 3.170 -1.517", "Si 0.421 1.772 -1.479", "F 1.655 0.699 -1.342", "Si -0.813 1.881 0.514", "Si -0.576 1.611 -3.597", "F -0.956 -0.302 -1.445", "O -0.220 -2.138 -0.180", "O 2.260 -1.515 0.439", "O -1.196 -1.913 2.328", "O 1.418 -1.094 3.013", "H -2.262 1.921 0.199", "H -0.467 3.115 1.272", "H -0.517 0.706 1.367", "H -2.053 1.642 -3.460", "H -0.164 2.758 -4.453", "H -0.159 0.353 -4.266", "H -0.596 -1.222 -0.811", "H -0.659 -2.100 0.713", "H 0.758 -1.968 0.011", "H 2.330 -0.664 -0.027", "H 2.065 -1.282 1.382", "H -1.565 -2.701 2.758", "H -1.875 -1.226 2.426", "H 1.394 -0.163 3.282", "H 0.478 -1.340 2.870"], "intermediate 1": ["F 0.351 0.583 1.447", "Si 1.312 1.138 0.199", "F 2.057 2.265 1.260", "Si 0.373 2.774 -1.208", "Si 3.271 -0.093 -0.226", "F 0.455 -0.117 -0.867", "O -2.142 -0.251 2.345", "O -2.426 -1.892 0.393", "O -2.167 -0.299 -1.600", "O -0.017 -2.678 -0.032", "H 0.866 2.589 -2.601", "H -1.111 2.640 -1.249", "H 0.693 4.169 -0.797", "H 3.565 -0.087 -1.686", "H 3.087 -1.516 0.177", "H 4.476 0.427 0.477", "H -1.212 -0.131 -1.431", "H -2.061 -0.656 3.223", "H -1.256 0.110 2.141", "H -1.495 -2.317 0.302", "H -2.368 -1.285 1.219", "H -2.598 0.564 -1.503", "H -2.462 -1.250 -0.409", "H 0.508 -2.890 0.756", "H 0.302 -1.797 -0.329"], "saddle 2": ["F 2.487 -2.593 -0.761", "Si 0.941 -2.195 -0.544", "F 0.218 -3.634 -0.527", "Si 0.143 -0.823 -2.248", "Si -2.717 -1.988 0.184", "F 0.872 -1.701 0.979", "O 2.389 0.400 -0.383", "O 0.637 1.327 1.439", "O -1.641 0.952 0.719", "O 1.005 3.971 1.737", "H -0.275 0.487 -1.717", "H 1.270 -0.653 -3.201", "H -0.976 -1.513 -2.928", "H -2.440 -3.093 1.189", "H -4.215 -1.845 0.417", "H -2.771 -2.828 -1.078", "H -1.875 -0.063 0.491", "H 3.236 0.132 0.008", "H 1.301 1.016 0.766", "H 0.772 2.308 1.555", "H -0.517 1.114 1.043", "H 0.271 4.487 1.366", "H -1.791 1.446 -0.105", "H 2.627 1.044 -1.069", "H 1.049 4.244 2.668"], "the products' complex": ["F -0.321 2.107 0.983", "Si 1.183 2.034 0.097", "F 2.682 1.956 -0.736", "Si -0.003 2.686 -1.821", "Si -0.055 -1.491 -1.825", "F 1.796 3.179 1.109", "O -2.258 0.296 1.493", "O -0.121 -0.932 2.199", "O 1.378 0.447 0.650", "O -0.008 -3.469 1.714", "H 0.767 2.564 -3.088", "H -0.408 4.115 -1.685", "H -1.257 1.898 -1.973", "H 0.849 -2.352 -1.025", "H -0.640 -2.295 -2.928", "H 0.715 -0.364 -2.405", "H 2.200 0.018 0.366", "H -1.716 1.060 1.195", "H -2.631 -0.081 0.680", "H -1.047 -0.562 1.957", "H 0.525 -0.419 1.588", "H -0.888 -3.849 1.552", "H -1.146 -0.970 -0.969", "H -0.087 -1.926 1.971", "H 0.492 -3.650 0.901"]}, "run_times": ["search by a learned potential (OrbMol-v2) plus a model of solvation (25 atoms): 761 s on 32 vCPUs (AMD EPYC).", "convergence of saddles, with the descents to their ends, by B3LYP-D4 in C-PCM water, in PySCF, 6 runs (25 atoms): 424 to 968 s each on 8 vCPUs (AMD EPYC).", "relaxation of the lowest candidates by B3LYP-D4 in C-PCM water, in PySCF, 3 runs (25 atoms): 376 to 547 s each on 8 vCPUs (AMD EPYC).", "vibrations by B3LYP-D4 in C-PCM water, in PySCF, 5 runs (25 atoms): 601 to 829 s each on 16 vCPUs (AMD EPYC, Intel Xeon).", "def2-TZVPD single points in PySCF, in four functionals in SMD water, and in ωB97M-V also in C-PCM and a vacuum, 13 runs (2 to 25 atoms): 11 to 1,056 s each on 4 vCPUs (AMD EPYC, Intel Xeon).", "search by a learned potential (OrbMol-v2) plus a model of solvation, 2 runs (11 to 14 atoms): 17 to 386 s each on 16 vCPUs (AMD EPYC).", "relaxation of the lowest candidates by B3LYP-D4 in C-PCM water, in PySCF, 5 runs (2 to 14 atoms): 12 to 144 s each on 4 vCPUs (AMD EPYC).", "vibrations by B3LYP-D4 in C-PCM water, in PySCF, 5 runs (2 to 14 atoms): 7 to 233 s each on 4 vCPUs (AMD EPYC, Intel Xeon).", "search by a learned potential (OrbMol-v2) plus a model of solvation, 3 runs (2 to 8 atoms): 11 to 22 s each on 4 vCPUs (AMD EPYC)."]}